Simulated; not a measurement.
{"formula": "CaGaGe", "space_group": "Pnma", "property": "plasma frequency and Fermi velocity", "method": {"name": "r²SCAN", "program": "The DFT code and BoltzTraP2 26.3.1", "known_error": "In our tests on 28 metals, its plasma frequencies missed the measured ones by 13% in the median and were mostly too high, most of all in the magnets Fe and FeSn, at 1.7 and 2.6 times the measured."}, "notes": ["BoltzTraP2 interpolated the bands from 966 irreducible k-points. The sums over the Fermi surface are at 300 K, without spin–orbit coupling. The plasma frequency is Drude's, unscreened. All electrons are taken to have one mean free path λ, which isn't calculated. Correlations that make electrons heavier are left out."], "values": {"plasma_frequency_eV": 3.6, "rms_fermi_velocity_1e5_m_per_s": 6.21, "resistivity_times_mean_free_path_1e-16_ohm_m2": 26.1, "lowest_plasma_frequency_eV": 2.3, "highest_plasma_frequency_eV": 4.38, "resistivity_times_mean_free_path_along_best_axis_1e-16_ohm_m2": 19.2, "resistivity_times_mean_free_path_along_worst_axis_1e-16_ohm_m2": 55.7}, "structure": {"cell": {"a": 7.079, "b": 4.15, "c": 8.838}, "sites": [["Ca", "4c", 0.0154, 0.25, 0.1873], ["Ga", "4c", 0.1536, 0.25, 0.5763], ["Ge", "4c", 0.2778, 0.25, 0.9093]], "relaxed_in": "r²SCAN", "starting_structure": "a calculated one from the Open Quantum Materials Database"}, "ground_state": {"method": "r²SCAN", "program": "dft", "energy_above_hull_meV_per_atom": 81, "magnetic_order": "none"}, "notes_on_the_results": {"notes": ["The plasma frequency is 4.38 eV along c, 3.80 along b and 2.30 along a, with a root mean square of 3.60. On their own k-mesh, these sums have 0.28 states per eV and atom at the Fermi level.", "The resistivity times λ is 19.2 × 10⁻¹⁶ Ω m² along c, 22.2 along b and 55.7 along a, with a harmonic mean of 26.1.", "The remaining notes are on the crystal's structure and ground state.", "The crystal lies 81 meV per atom above another structure of this formula, a measured one (COD 1539877) in space group P6_3/mmc."]}, "run_times": {"this_property": ["r²SCAN single point with band energies, 7 runs (12 atoms, 168 k-points): from 6 s (bands at 60 k-points) to 27 s (bands at 320 k-points) on 16 vCPUs, summing to 2.1 min.", "BoltzTraP2, band interpolation and Boltzmann transport, 4 runs (12 atoms, 4 bands): from 3 s (60 irreducible k-points) to 7 s (966 irreducible k-points) on 4 vCPUs, summing to 19 s.", "Together these used 35 vCPU-minutes."]}}